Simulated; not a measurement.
{"formula": "Ba2MnAu3Sb4", "space_group": "P-4m2", "property": "Mössbauer parameters", "of": {"nucleus": "121Sb"}, "method": {"name": "r²SCAN+rVV10", "program": "dft", "known_error": "In our tests its isomer shifts missed 16 measured ones by 0.5 mm/s on average, and its quadrupole couplings missed 83 measured ones of various elements, three of them Sb's, by 10% in the median."}, "notes": ["The parameters are for atoms at rest. Velocities are for the γ ray of 37.13 keV. The coupling is eQVzz, for the ground level's tabulated quadrupole moment Q of −543 mb (Stone, IAEA, INDC(NDS)-0833, 2021). A site's number counts its element's sites in the structure's order.", "The hyperfine field rests on the calculated magnetic order, leaves out its orbital and dipolar parts, and isn't given as a value. At Sb in Pd₂MnSb it was 15% too large (Phys. Rev. C 13, OSTI 7362589).", "The isomer shift is against InSb, from the density at the nucleus by a straight line that is fitted to the measured shifts of 16 sites. In our tests that line put InSb itself at +0.47 mm/s, and not at zero. How well it ranks similar crystals hasn't been tested.", "Spin–orbit coupling is left out, which can move the gradients at and beside Au and Sb. In our tests it moved some heavy elements' by next to nothing, and Bi's in Bi₂Se₃ by over half.", "The gradients are those of the magnetic state, whose order, uneven filling of the orbitals or slight distortion can give a site a gradient or an asymmetry that the structure's symmetry forbids.", "The remaining notes are on the crystal's structure and ground state.", "r²SCAN+rVV10 can give a metal moments that are too large, or that the real one lacks, and can choose the wrong order."], "values": {"sites": {"Sb1": {"isomer_shift_mm_per_s": -2.0, "quadrupole_coupling_mm_per_s": 10.58, "Vzz_1e21_V_per_m2": -24.1, "asymmetry": 0, "Vzz_axis": "along c", "contact_hyperfine_field_T": null}, "Sb2": {"isomer_shift_mm_per_s": -1.96, "quadrupole_coupling_mm_per_s": 10.3, "Vzz_1e21_V_per_m2": -23.5, "asymmetry": 0, "Vzz_axis": "along c", "contact_hyperfine_field_T": null}, "Sb3": {"isomer_shift_mm_per_s": 1.38, "quadrupole_coupling_mm_per_s": 6.72, "Vzz_1e21_V_per_m2": -15.3, "asymmetry": 0.02, "Vzz_axis": "at right angles to c", "contact_hyperfine_field_T": null}}, "mean_isomer_shift_mm_per_s": -0.3}, "structure": {"cell": {"a": 4.825, "c": 11.321}, "sites": [["Ba", "2g", 0, 0.5, 0.2506], ["Mn", "1a", 0, 0, 0], ["Au", "1b", 0.5, 0.5, 0], ["Au", "2g", 0, 0.5, 0.6313], ["Sb", "1c", 0.5, 0.5, 0.5], ["Sb", "1d", 0, 0, 0.5], ["Sb", "2g", 0, 0.5, 0.8713]], "relaxed_in": "r²SCAN+rVV10", "starting_structure": "a calculated one from the Alexandria database"}, "ground_state": {"method": "r²SCAN+rVV10", "program": "dft", "energy_above_hull_meV_per_atom": 34, "magnetic_order": "antiferromagnetic"}, "notes_on_the_results": {"notes": ["At Sb1 the calculation gives a contact hyperfine field of zero.", "At Sb2 the calculation gives a contact hyperfine field of zero.", "At Sb3 the calculation gives a contact hyperfine field of zero.", "By Löwdin's projections, Sb1's valence shell holds 1.75 s and 3.50 p electrons, of which the p orbital along the axis of Vzz holds 1.33 electrons, and the two across it 1.08 each on average; Sb2's valence shell holds 1.74 s and 3.50 p electrons, of which the p orbital along the axis of Vzz holds 1.33 electrons, and the two across it 1.09 each on average; Sb3's valence shell holds 1.62 s and 4.00 p electrons, of which the p orbital along the axis of Vzz holds 1.41 electrons, and the two across it 1.30 each on average. These counts move charge from anions to cations, so they compare only between sites with like neighbours, and to about 0.03 electron. In our tests such counts followed large changes of a gradient, but not always those of about 10%. In a few test crystals an s electron was worth about −19 mm/s of shift, and a p electron +1."]}, "run_times": {"this_property": ["r²SCAN+rVV10 single point with electric field gradients, 2 runs (20 atoms, spin-polarised): 66 s (200 k-points) and 95 s (392 k-points) on 16 vCPUs (AMD EPYC).", "r²SCAN+rVV10 single point (20 atoms, 200 k-points, spin-polarised): 74 s on 16 vCPUs (AMD EPYC).", "Together these used 63 vCPU-minutes."]}}